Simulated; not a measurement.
{"formula": "CaAlAs", "space_group": "Cmcm", "property": "plasma frequency and Fermi velocity", "method": {"name": "r²SCAN", "program": "The DFT code and BoltzTraP2 26.3.1", "known_error": "In our tests on 28 metals, its plasma frequencies missed the measured ones by 13% in the median and were mostly too high, most of all in the magnets Fe and FeSn, at 1.7 and 2.6 times the measured."}, "notes": ["BoltzTraP2 interpolated the bands from 1665 irreducible k-points. The sums over the Fermi surface are at 300 K, without spin–orbit coupling. The plasma frequency is Drude's, unscreened. All electrons are taken to have one mean free path λ, which isn't calculated. Correlations that make electrons heavier are left out."], "caution": "Some of these results are doubtful; see the notes after them.", "structure": {"cell": {"a": 3.867, "b": 16.081, "c": 4.662}, "sites": [["Ca", "4c", 0, 0.1693, 0.25], ["Al", "4c", 0, 0.9614, 0.25], ["As", "4c", 0, 0.3563, 0.25]], "relaxed_in": "r²SCAN", "starting_structure": "a calculated one from the Alexandria database"}, "values": {"plasma_frequency_eV": 0.99, "rms_fermi_velocity_1e5_m_per_s": 3.9, "resistivity_times_mean_free_path_1e-16_ohm_m2": 213, "lowest_plasma_frequency_eV": 0.62, "highest_plasma_frequency_eV": 1.44, "resistivity_times_mean_free_path_along_best_axis_1e-16_ohm_m2": 106, "resistivity_times_mean_free_path_along_worst_axis_1e-16_ohm_m2": 468}, "ground_state": {"method": "r²SCAN", "program": "dft", "energy_above_hull_meV_per_atom": 82, "magnetic_order": "none"}, "notes_on_the_results": {"notes": ["The plasma frequency is 1.44 eV along c, 0.71 along b and 0.62 along a, with a root mean square of 0.99. On their own k-mesh, these sums have 0.060 states per eV and atom at the Fermi level.", "The resistivity times λ is 106 × 10⁻¹⁶ Ω m² along c, 390 along b and 468 along a, with a harmonic mean of 213.", "In this method it has few carriers, whose number rests on a slight overlap of the bands, so these figures are only rough."]}, "run_times": {"this_property": ["r²SCAN single point with band energies (6 atoms, 336 k-points, bands at 99 k-points): 27 s on 4 vCPUs (Intel Xeon).", "r²SCAN single point with band energies, 6 runs (6 atoms, 336 k-points): from 5 s (bands at 265 k-points) to 20 s (bands at 1,665 k-points) on 16 vCPUs (Intel Xeon), summing to 71 s.", "BoltzTraP2, band interpolation and Boltzmann transport, 4 runs (6 atoms, 3 bands): from 2 s (99 irreducible k-points) to 10 s (1,665 irreducible k-points) on 4 vCPUs (Intel Xeon), summing to 18 s.", "Together these used 22 vCPU-minutes."]}}